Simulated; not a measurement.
{"formula": "PbAuF5", "space_group": "C2/c", "property": "one free layer's structure and bands, and the energy to peel it off the crystal", "method": {"name": "r²SCAN+rVV10, with HSE06 for the gap that is marked so", "program": "dft", "known_error": "In our tests its exfoliation energies lay within the wide scatter of measurements for three crystals and 35% under the one measurement for a fourth, the gaps of 11 monolayers were on average a fifth narrower than tunnelling spectra give on a substrate (which itself narrows them), and the ionisation energies of three dichalcogenides were within 0.15 eV of the usual values on a substrate, so that with the narrow gaps their affinities came out 0.4 to 0.6 eV too large, while wide-gap BN's ionisation energy was 1.5 eV too small. Those tests were all without HSE06."}, "notes": ["Energies are for each Å² that the layer has in the crystal.", "Here k is in the reciprocal vectors of the layer's cell.", "The layer's other figures leave out spin–orbit coupling.", "The layer was relaxed with about 14 Å of vacuum between its images, keeping its symmetry, and wasn't tested for distortions or unstable vibrations.", "The space group and the ground state are the bulk crystal's, as are the sizes of the errors in the later notes, though their warnings about the method hold for the layer too.", "The remaining notes are on the crystal's structure and ground state.", "In our tests on compounds of Rh, Ir, Pd, Pt or Au with oxygen or a halogen, the gap in r²SCAN+rVV10 was typically 30 to 50% narrower than HSE06's, which may itself be too wide."], "caution": "Some of these results are doubtful; see the notes after them.", "values": {"exfoliation_energy_meV_per_Å2": null, "exfoliation_energy_without_relaxing_the_layer_meV_per_Å2": 39.4, "layer_band_gap_eV": null, "layer_spacing_in_the_crystal_Å": 5.06, "shortest_contact_between_layers_Å": 2.75}, "structure": {"free_layer": {"layer_group_in_its_standard_setting": "p112/a", "cell": {"a": 6.102, "b": 6.964, "gamma": 86.46}, "columns": ["element", "x", "y", "height_Å"], "atoms": [["Pb", 0.75, 0.0, -1.57], ["Pb", 0.25, 0.0, 1.57], ["Au", 0.0, 0.5, 0.0], ["Au", 0.5, 0.5, 0.0], ["F", 0.0344, 0.685, -1.415], ["F", 0.4656, 0.315, -1.415], ["F", 0.5816, 0.6775, -1.38], ["F", 0.9184, 0.3225, -1.38], ["F", 0.0, 0.0, 0.0], ["F", 0.5, 0.0, 0.0], ["F", 0.0816, 0.6775, 1.38], ["F", 0.4184, 0.3225, 1.38], ["F", 0.5344, 0.685, 1.415], ["F", 0.9656, 0.315, 1.415]], "relaxed_in": "r²SCAN+rVV10"}, "bulk_crystal": {"cell": {"a": 7.277, "b": 10.111, "c": 6.421, "beta": 100.1}, "sites": [["Pb", "4e", 0, 0.3453, 0.25], ["Au", "4a", 0, 0, 0], ["F", "4b", 0, 0.5, 0], ["F", "8f", 0.1813, 0.1225, 0.146], ["F", "8f", 0.1514, 0.149, 0.6162]], "relaxed_in": "r²SCAN+rVV10", "starting_structure": "a calculated one from the Alexandria database"}}, "ground_state": {"method": "r²SCAN+rVV10", "program": "dft", "energy_above_hull_meV_per_atom": 41, "magnetic_order": "none"}, "notes_on_the_results": {"notes": ["The state of the free layer is in doubt, since its cell was still changing at our limit on its steps. So the relaxed layer's figures are unreliable, and none is given as a value. Its structure is given as its runs left it.", "The layer changes its shape when it's freed, with atoms moving by up to 0.7 Å.", "The layer's gap comes out indirect, with its valence top at k = (0, 0.5) and its conduction bottom at Γ, but by under 0.1 eV, too little for the method to settle.", "In HSE06, by the DFT code, at the same positions and without spin–orbit coupling, the layer's gap is 3.97 eV, indirect by 0.10 eV. The crystal's gap in HSE06 is 2.72 eV.", "In the DFT code's r²SCAN+rVV10, the layer's gap is 2.45 eV with spin–orbit coupling and 2.64 eV without.", "The shortest contact between the crystal's layers is Pb–F, which may be partly a chemical bond, unlike those in the van der Waals crystals of our tests."]}, "run_times": {"this_property": ["r²SCAN+rVV10 single point, 7 runs (14 atoms): from 8 s to 25 s (both of those: 96 k-points) on 4 vCPUs, summing to 1.9 min.", "r²SCAN+rVV10 single point, 2 runs (14 atoms, 96 k-points): 7 to 9 s each on 16 vCPUs (AMD EPYC).", "r²SCAN+rVV10 relaxation in a fixed cell, 12 runs (14 atoms, 16 k-points, cell with vacuum): from 7 s to 24 s (both of those: 5 steps) on 16 vCPUs, summing to 2.8 min.", "r²SCAN+rVV10 single point with band energies, 4 runs (14 atoms, cell with vacuum): from 10 s (12 k-points, bands at 41 k-points) to 15 s (16 k-points, bands at 43 k-points) on 16 vCPUs (AMD EPYC), summing to 53 s.", "HSE06 single point with band energies (14 atoms, 12 k-points, bands at 5 k-points, cell with vacuum): 19 s on 32 vCPUs (Intel Xeon).", "HSE06 single point with band energies (14 atoms, 45 k-points, bands at 3 k-points): 18 s on 16 vCPUs (AMD EPYC).", "r²SCAN+rVV10+SOC single point with band energies, 2 runs (14 atoms, 8 k-points, cell with vacuum): 14 s (with a search for the band edges over many further k-points) and 23 s (bands at 13 k-points) on 16 vCPUs (AMD EPYC).", "Together these used 95 vCPU-minutes."]}}